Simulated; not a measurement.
{"series": "Capture at the levels of Ga_Hf–Y_Hf in Hf₀.₅Zr₀.₅O₂ in hafnia's polar orthorhombic form, with Hf and Zr in alternate (001) planes", "what_changes": "the charge", "about": "These values are gathered from the members' own records, and the series may have further members that aren't given here. A pair of members is compared in the methods that have both. The methods disagree on it if two put it in opposite orders, each by more than any stated margin, and it's otherwise too close to tell if one is within that margin. Signs are counted likewise. A percentage is null where the mean size is within the margin. Agreement between methods doesn't show that they're right.", "quantities": [{"quantity": "the level above the valence band, in eV", "methods_and_checks": ["DFT, in supercells of 120 to 224 sites, with the screened hybrid HSE06, r²SCAN with 1/ε∞ of exact exchange (DD-r²SCAN), the middle-range hybrid HISS and plain r²SCAN. Each has its own band edges and its own curves, along the line between the two charges' minima. A small v is a vacancy. HSE06's levels passed their lab check, missing 55 measured ones, mostly in Si, Ge and GaN, by 0.13 eV on average (10% of the gap), while HISS's and r²SCAN's failed it. HSE06's differences within a host missed by 0.14 eV, nearly their own mean size, its only three in oxides were about 0.4 eV too shallow, and no gate oxide or silicon nitride was checked."], "members": [{"member": "(+2/+1)", "note": "+1 is never the stable charge. Its own record has further notes. It's outside the gap in r²SCAN. The search for starts, in HSE06 or r²SCAN, met a state well under its own lowest Ga_Hf–Y_Hf(+2), at this charge or another, in which the host had rearranged further or another defect had formed. That state wasn't taken as a start. The search for starts, in HSE06 or r²SCAN, met a state well under its own lowest Ga_Hf–Y_Hf(+1), at this charge or another, in which the host had rearranged further or another defect had formed. That state wasn't taken as a start.", "HSE06": 0.5, "DD-r²SCAN": 0.91, "HISS": 1.02, "r²SCAN": -0.11}, {"member": "(0/-1)", "note": "-1 is never the stable charge. Its own record has further notes. Its 0 is a form that was reached from a neighbouring charge, 0.64 eV (11% of the gap) under the search's, and other members may have such a form uncounted. The search for starts, in HSE06 or r²SCAN, met a state well under its own lowest Ga_Hf–Y_Hf(0), at this charge or another, in which the host had rearranged further or another defect had formed. That state wasn't taken as a start.", "HSE06": 1.68, "DD-r²SCAN": 1.79, "HISS": 2.21, "r²SCAN": 0.58}, {"member": "(-1/-2)", "note": "-1 is never the stable charge. Its own record has further notes.", "HSE06": 1.13, "DD-r²SCAN": 1.56, "HISS": 1.69, "r²SCAN": 0.49}], "agreement": {"margin": 0.03, "all methods": {"on_each_pair's_order": {"agree": 3, "disagree": 0}}, "DD-r²SCAN against HSE06": {"on_each_member's_sign": {"agree": 3, "disagree": 0}, "on_each_pair's_order": {"agree": 3, "disagree": 0}, "mean_difference": 0.317, "mean_absolute_difference_as_percent_of_the_mean_size": 28.7, "mean_absolute_difference_in_changes_between_members_as_percent_of_their_mean_size": 27.1}, "HISS against HSE06": {"on_each_member's_sign": {"agree": 3, "disagree": 0}, "on_each_pair's_order": {"agree": 3, "disagree": 0}, "mean_difference": 0.537, "mean_absolute_difference_as_percent_of_the_mean_size": 48.6, "mean_absolute_difference_in_changes_between_members_as_percent_of_their_mean_size": 3.4}, "r²SCAN against HSE06": {"on_each_pair's_order": {"agree": 3, "disagree": 0}, "mean_difference": -0.783, "mean_absolute_difference_as_percent_of_the_mean_size": 71.0, "mean_absolute_difference_in_changes_between_members_as_percent_of_their_mean_size": 41.5}}}, {"quantity": "the mean of the two charges' relaxation energies, in eV", "methods_and_checks": ["DFT, in supercells of 120 to 224 sites, with the screened hybrid HSE06, r²SCAN with 1/ε∞ of exact exchange (DD-r²SCAN), the middle-range hybrid HISS and plain r²SCAN. Each has its own band edges and its own curves, along the line between the two charges' minima. A small v is a vacancy. These missed their lab check: 20 in HSE06, mostly in GaN, were too large by 0.17 eV on average (53% of their mean), as an offset and not a factor, though changes within a host were good to 28%."], "members": [{"member": "(+2/+1)", "note": "+1 is never the stable charge. Its own record has further notes. HSE06's, DD-r²SCAN's and r²SCAN's rest on an extended curve.", "DD-r²SCAN": 1.27, "HISS": 1.4}, {"member": "(0/-1)", "note": "-1 is never the stable charge. Its own record has further notes. Its 0 is a form that was reached from a neighbouring charge, 0.64 eV (11% of the gap) under the search's, and other members may have such a form uncounted. HSE06's and DD-r²SCAN's rest on an extended curve. In r²SCAN the relaxation energy of Ga_Hf–Y_Hf(0) is from a calculated point that the curves leave out, where the carrier has partly spread.", "HSE06": 3.38, "DD-r²SCAN": 3.59, "HISS": 4.09}, {"member": "(-1/-2)", "note": "-1 is never the stable charge. Its own record has further notes. HSE06's and r²SCAN's rest on an extended curve.", "HSE06": 1.32, "DD-r²SCAN": 1.35, "r²SCAN": 1.07}]}, {"quantity": "the classical barrier to capturing an electron, in eV, where the level is in the gap and the curves give one under 2.5", "methods_and_checks": ["DFT, in supercells of 120 to 224 sites, with the screened hybrid HSE06, r²SCAN with 1/ε∞ of exact exchange (DD-r²SCAN), the middle-range hybrid HISS and plain r²SCAN. Each has its own band edges and its own curves, along the line between the two charges' minima. A small v is a vacancy. These missed their lab check: half of 16 in HSE06 were 0.12 to 2.3 eV where the measured activation energy is under 0.09, so a high one doesn't show that the real capture is slow."], "members": [{"member": "(+2/+1)", "note": "+1 is never the stable charge. Its own record has further notes. HSE06's is over 2.5."}, {"member": "(0/-1)", "note": "-1 is never the stable charge. Its own record has further notes. Its 0 is a form that was reached from a neighbouring charge, 0.64 eV (11% of the gap) under the search's, and other members may have such a form uncounted. HSE06's, DD-r²SCAN's, HISS's and r²SCAN's rest on an extended curve.", "HSE06": 0.01, "DD-r²SCAN": 0.0, "HISS": 0.02, "r²SCAN": 0.0}, {"member": "(-1/-2)", "note": "-1 is never the stable charge. Its own record has further notes."}]}, {"quantity": "the classical barrier to capturing a hole, in eV, where the level is in the gap and the curves give one under 2.5", "methods_and_checks": ["DFT, in supercells of 120 to 224 sites, with the screened hybrid HSE06, r²SCAN with 1/ε∞ of exact exchange (DD-r²SCAN), the middle-range hybrid HISS and plain r²SCAN. Each has its own band edges and its own curves, along the line between the two charges' minima. A small v is a vacancy. These missed their lab check: half of 16 in HSE06 were 0.12 to 2.3 eV where the measured activation energy is under 0.09, so a high one doesn't show that the real capture is slow."], "members": [{"member": "(+2/+1)", "note": "+1 is never the stable charge. Its own record has further notes. HSE06's and DD-r²SCAN's rest on an extended curve.", "HSE06": 0.09, "DD-r²SCAN": 0.02, "HISS": 0.02}, {"member": "(0/-1)", "note": "-1 is never the stable charge. Its own record has further notes. Its 0 is a form that was reached from a neighbouring charge, 0.64 eV (11% of the gap) under the search's, and other members may have such a form uncounted."}, {"member": "(-1/-2)", "note": "-1 is never the stable charge. Its own record has further notes. HSE06's, DD-r²SCAN's, HISS's and r²SCAN's rest on an extended curve.", "HSE06": 0.0, "DD-r²SCAN": 0.01, "HISS": 0.01, "r²SCAN": 0.05}]}]}